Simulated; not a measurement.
{"formula": "La2Pd4AgZn3", "space_group": "P-4m2", "property": "electric field gradients and quadrupole couplings", "method": {"name": "r²SCAN", "program": "our DFT code", "known_error": "In our tests on 74 crystals, 83 quadrupole couplings of various elements lay typically 10% from the measured ones, and within 25% four times in five, though small ones can be far off."}, "notes": ["The gradients are for atoms at rest. Vzz is the tensor's principal value of largest size. A coupling is the size of eQVzz/h, for the isotope's tabulated quadrupole moment Q (Stone, IAEA, INDC(NDS)-0833, 2021). A site's number counts its element's sites in the structure's order."], "caution": "Some of these results are doubtful; see the notes after them.", "structure": {"cell": {"a": 4.18, "c": 11.215}, "sites": [["La", "2g", 0, 0.5, 0.2466], ["Pd", "1a", 0, 0, 0], ["Pd", "1b", 0.5, 0.5, 0], ["Pd", "2g", 0, 0.5, 0.6522], ["Ag", "1c", 0.5, 0.5, 0.5], ["Zn", "1d", 0, 0, 0.5], ["Zn", "2g", 0, 0.5, 0.8752]], "relaxed_in": "r²SCAN", "starting_structure": "a calculated one from the Alexandria database"}, "values": {"sites": {"La": {"Vzz_1e21_V_per_m2": 2.66, "asymmetry": 0.12, "Vzz_axis": "along c", "isotope": "139La", "quadrupole_coupling_size_MHz": 13.3, "highest_NQR_line_MHz": 2.84}, "Pd1": {"Vzz_1e21_V_per_m2": 6.68, "asymmetry": 0.0, "isotope": "105Pd", "quadrupole_coupling_size_MHz": 107, "highest_NQR_line_MHz": 32.0}, "Pd2": {"Vzz_1e21_V_per_m2": 6.61, "asymmetry": 0.0, "isotope": "105Pd", "quadrupole_coupling_size_MHz": 105, "highest_NQR_line_MHz": 31.6}, "Pd3": {"Vzz_1e21_V_per_m2": -9.04, "asymmetry": 0.11, "isotope": "105Pd", "quadrupole_coupling_size_MHz": 144, "highest_NQR_line_MHz": 43.2}, "Ag": {"Vzz_1e21_V_per_m2": 0.55, "asymmetry": 0.0}, "Zn1": {"Vzz_1e21_V_per_m2": -0.89, "asymmetry": 0.0, "isotope": "67Zn", "quadrupole_coupling_size_MHz": 2.63, "highest_NQR_line_MHz": 0.789}, "Zn2": {"Vzz_1e21_V_per_m2": -5.27, "asymmetry": 0.02, "isotope": "67Zn", "quadrupole_coupling_size_MHz": 15.6, "highest_NQR_line_MHz": 4.67}}}, "ground_state": {"method": "r²SCAN", "program": "our DFT code", "energy_above_hull_meV_per_atom": 49, "magnetic_order": "none"}, "notes_on_the_results": {"notes": ["The gradient at Pd1, Pd2 and Pd3 is what is left of large parts that cancel. In our repeats of gradients over 0.3 × 10²¹ V/m² that passed our other checks, our DFT code's and VASP's sizes differed by over a quarter at 3 of 36 sites of Pd and 12 of 55 of Pt.", "At Pd1, Pd2, Pd3, Ag, Zn1 and Zn2, a coarser mesh of k-points may change the gradient by up to a quarter, or by 0.04 × 10²¹ V/m² where it is small."]}, "run_times": {"this_property": ["Our DFT code, r²SCAN single point with electric field gradients (10 atoms, 1,960 k-points): 35 s on 16 vCPUs (AMD EPYC).", "Our DFT code, r²SCAN single point with electric field gradients (10 atoms, 968 k-points): 67 s on 4 vCPUs (AMD EPYC).", "Together these used 14 vCPU-minutes."]}}